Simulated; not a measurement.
{"material": "amorphous SiO₂/largely crystalline HfO₂ with an oxide layer of Lu, at 3.6×10¹⁴ cations/cm²", "family": "thinner and thicker dipole layers between amorphous silica and largely crystalline hafnia", "design": {"dopant": "Lu", "codopant": null, "share": 50, "cations": 4}, "added_cations_1e14_per_cm2": {"Lu": 3.63}, "method": "Learned potentials made this structure. NEP89 quenched the two films, and PET-MAD relaxed them, and then, with every mass set to 25 u, melted the middle of the stack at 5000 K, held it at 3200 K for 4.5 ps, cooled it to 1400 K in 9 ps and then to 100 K, and relaxed it. r²SCAN at 500 eV (PAW, Γ point, dipole correction) then relaxed it for up to 12 steps, towards 0.12 eV/Å. Atoms tagged 0 stayed where the potentials put them, and those tagged 2 moved as one body. The undoped stacks' and crystalline oxides' values were calculated beforehand in the DFT code, with the same PAW files. A threshold shift is the vacuum step of a blank, which is the same stack with a layer of HfO₂, less this stack's. The blank's layer has as many cations as this one. What HSE06 adds to the blank is taken from a blank with eight. No cell was tested for whether bonds still join the silica to the hafnia.", "check_against_measurements": "At this dose the method failed its check. With La, Al and Y, mean shifts from the blank were 0.165 V off, where predicting no shift gives 0.166, though the three came out in the measured order. From the stack with no layer, which wasn't the check's zero, they were 0.05 V off. The measured values were interpolated or scaled from other doses, and the other elements and quantities are unchecked at this one. No measured shift was compared for Lu.", "limits": "There is no silicon channel, gate metal or fixed charge, and the layer was put at the interface by hand. The potentials have no explicit long-range electrostatics. PET-MAD's energies favour large dipoles more than r²SCAN's do, so it probably exaggerates differences between layers. The slab's free faces can set its gap. The melt's height is fixed by an assumed volume for each oxide, which the added thickness mostly repeats.", "note": "This is one small glass. Its step scatters from glass to glass by 0.6 to 1.2 V, depending on the layer, so only the mean of many is a prediction. A state's shares are as the DFT code divides it among the atoms, and another division would give other shares.", "zero_of_the_shifts": "The blank only adds HfO₂ to HfO₂, which should shift nothing, yet its vacuum step lies 0.21 ± 0.05 V from that of the stack with no layer, for an unknown cause. So the zero of these shifts is unsure by about that much, and those from the blank were mostly more negative than the measured ones. This layer's mean shift is negative from the blank and positive from the stack with no layer, so the calculation doesn't show which way it moves a threshold.", "threshold_shift_of_all_cells_V": {"mean": -0.047, "standard_error": 0.087, "cells": 128, "mean_from_the_stack_with_no_layer": 0.166}, "r2SCAN": {"vacuum_step_hafnia_less_silica_eV": -0.162, "slab_gap_eV": 4.4, "highest_filled_state_shares": {"Si": 0.0, "O": 0.93, "Hf": 0.04, "Lu": 0.03}, "lowest_empty_state_shares": {"Si": 0.05, "O": 0.56, "Hf": 0.37, "Lu": 0.03}, "threshold_shift_V": -1.55, "largest_force_left_eV_per_angstrom": 0.102, "dopants": {"Lu": {"effective_coordination_number": 5.34, "oxygen_bond_angstrom": 2.185, "share_of_its_oxygens_on_Si": 0.47, "share_of_its_oxygens_on_Hf": 0.74}}, "Si_O_Si_bridges": 39, "oxygens_on_one_Si": 17, "O_O_bonds": 0}, "structure_from_the_learned_potentials": {"cell_angstrom": [10.5, 10.5, 28.0], "elements": "Si O Si O O O O Si Si Si O Si Si O O O O O Si O O O Si Si O O Si O O Si Si O Si O O O O O Si O O Si O O O O O Si Si O O O O Si Si O O O O O O Si Si O O O O Si O Si O O O Hf Hf O Hf Hf O Hf Hf O O O O O O O O O Hf Hf Hf O O O O O O O Hf Hf Hf Hf O O O O Hf O O O Hf O O Hf O O O O O Hf O O O O O Hf O O O O Hf O Hf Hf Hf Hf O O O O O Hf O Lu O O Lu O O O Lu Lu", "tags": "1111100100001101100111010101011000010011100001010010110000011100101110112221112112112111112221111212111212121111121222121121221211121111121112211111111111", "positions_angstrom": [[6.476, 6.726, 9.735], [0.381, 0.154, 12.245], [0.248, 3.915, 10.179], [3.675, 1.49, 12.513], [7.048, 0.592, 9.371], [4.228, 0.771, 5.996], [3.615, 0.023, 8.35], [0.697, 6.858, 9.912], [8.544, 1.323, 6.112], [1.654, 8.799, 6.616], [7.317, 7.693, 6.093], [6.32, 3.353, 6.148], [2.429, 5.366, 11.892], [7.219, 3.065, 10.114], [10.498, 6.438, 8.537], [9.031, 1.67, 13.871], [6.888, 5.523, 10.714], [3.289, 8.769, 6.447], [4.272, 9.977, 6.965], [6.709, 8.069, 10.614], [8.041, 6.868, 14.398], [9.051, 9.567, 14.707], [1.027, 1.058, 5.827], [6.319, 2.061, 9.243], [3.034, 5.487, 8.013], [5.026, 1.754, 10.226], [7.544, 6.204, 6.735], [10.465, 7.878, 10.824], [8.376, 9.32, 7.976], [5.005, 1.001, 11.718], [7.945, 4.299, 10.863], [3.107, 3.1, 7.122], [0.102, 6.146, 6.957], [7.594, 2.522, 5.563], [7.888, 10.376, 5.696], [0.233, 2.571, 11.073], [9.104, 5.886, 6.428], [1.35, 9.315, 8.158], [2.221, 9.704, 15.658], [9.651, 0.287, 10.006], [9.283, 4.448, 9.866], [2.081, 4.222, 7.657], [1.308, 1.248, 7.432], [0.946, 4.78, 6.65], [2.177, 1.953, 5.049], [2.466, 4.229, 12.985], [8.712, 1.345, 7.756], [6.091, 8.674, 12.037], [7.343, 9.203, 6.696], [6.665, 4.953, 6.155], [6.216, 1.446, 12.732], [1.139, 9.95, 5.569], [4.994, 9.849, 11.608], [3.49, 6.17, 9.407], [8.544, 0.18, 8.88], [5.803, 9.532, 7.088], [6.145, 2.661, 7.626], [0.892, 7.412, 6.307], [7.179, 6.339, 8.314], [3.503, 5.162, 10.698], [1.275, 3.679, 8.965], [0.339, 0.964, 10.863], [2.012, 0.276, 8.544], [4.918, 3.121, 5.311], [0.935, 5.31, 10.923], [10.025, 1.533, 5.467], [1.72, 0.675, 10.06], [9.251, 7.908, 14.853], [4.908, 6.847, 9.293], [3.613, 2.255, 5.822], [2.282, 7.223, 9.766], [5.485, 7.5, 13.016], [2.033, 9.642, 21.102], [9.039, 7.971, 22.233], [0.3, 5.534, 20.624], [0.203, 6.098, 18.624], [9.022, 2.634, 20.041], [7.444, 0.56, 14.006], [9.049, 4.545, 21.13], [3.657, 4.537, 17.023], [5.506, 7.587, 18.302], [7.29, 6.726, 22.36], [7.242, 6.587, 18.719], [7.309, 1.132, 19.833], [5.538, 1.579, 21.807], [8.73, 4.135, 16.621], [2.192, 8.195, 16.221], [2.353, 6.775, 12.645], [0.349, 4.873, 15.202], [1.337, 2.072, 14.501], [3.78, 0.243, 21.64], [7.282, 0.243, 21.651], [5.537, 7.979, 22.226], [3.839, 6.236, 18.607], [3.968, 1.168, 19.841], [9.097, 1.749, 18.028], [7.232, 9.428, 12.877], [3.792, 9.165, 22.943], [4.055, 3.085, 15.657], [9.04, 1.575, 21.823], [0.115, 0.203, 18.069], [0.12, 0.586, 14.255], [4.07, 0.24, 17.983], [3.8, 5.538, 20.623], [3.814, 3.66, 19.414], [2.039, 1.579, 21.805], [3.613, 8.818, 18.476], [2.029, 7.072, 20.426], [3.091, 2.627, 14.007], [9.689, 7.39, 16.31], [8.777, 9.693, 17.829], [5.94, 9.641, 18.115], [2.049, 2.541, 19.672], [5.55, 4.551, 21.12], [5.608, 4.666, 17.421], [0.279, 0.241, 21.65], [5.53, 7.071, 20.42], [3.79, 6.724, 22.363], [8.481, 4.241, 12.354], [0.285, 9.161, 22.951], [5.861, 7.487, 16.346], [7.358, 0.578, 17.823], [7.279, 9.164, 22.951], [3.532, 0.04, 16.046], [2.049, 4.549, 21.121], [0.29, 6.72, 22.369], [7.319, 3.657, 19.489], [7.305, 5.535, 20.622], [0.208, 3.654, 19.418], [0.064, 7.566, 13.89], [0.589, 8.832, 18.622], [5.539, 9.644, 21.091], [6.833, 3.464, 16.562], [1.964, 5.836, 16.962], [0.296, 4.551, 17.229], [5.814, 6.449, 14.722], [5.555, 2.672, 20.021], [2.036, 7.974, 22.231], [5.633, 1.89, 17.978], [3.938, 5.766, 15.238], [0.206, 1.172, 19.874], [9.043, 7.068, 20.425], [9.033, 9.638, 21.105], [2.062, 7.496, 18.287], [6.692, 4.531, 14.867], [1.808, 6.427, 14.902], [0.803, 10.464, 16.149], [2.103, 0.92, 18.3], [8.832, 4.8, 14.353], [7.058, 1.334, 15.89], [1.907, 9.709, 14.069], [1.927, 3.436, 17.622], [1.166, 8.547, 12.409], [9.106, 7.656, 18.32]]}, "structure_after_r2SCAN": {"cell_angstrom": [10.5, 10.5, 28.0], "elements": "Si O Si O O O O Si Si Si O Si Si O O O O O Si O O O Si Si O O Si O O Si Si O Si O O O O O Si O O Si O O O O O Si Si O O O O Si Si O O O O O O Si Si O O O O Si O Si O O O Hf Hf O Hf Hf O Hf Hf O O O O O O O O O Hf Hf Hf O O O O O O O Hf Hf Hf Hf O O O O Hf O O O Hf O O Hf O O O O O Hf O O O O O Hf O O O O Hf O Hf Hf Hf Hf O O O O O Hf O Lu O O Lu O O O Lu Lu", "tags": "1111100100001101100111010101011000010011100001010010110000011100101110112221112112112111112221111212111212121111121222121121221211121111121112211111111111", "positions_angstrom": [[6.458, 6.769, 9.708], [0.351, 0.22, 12.175], [0.225, 3.975, 10.147], [3.613, 1.546, 12.416], [7.06, 0.617, 9.39], [4.228, 0.771, 5.996], [3.615, 0.023, 8.35], [0.695, 6.903, 9.891], [8.544, 1.323, 6.112], [1.654, 8.799, 6.616], [7.317, 7.693, 6.093], [6.32, 3.353, 6.148], [2.429, 5.407, 11.85], [7.232, 3.098, 10.087], [10.498, 6.438, 8.537], [9.016, 1.784, 13.703], [6.855, 5.564, 10.69], [3.289, 8.769, 6.447], [4.272, 9.977, 6.965], [6.7, 8.142, 10.524], [7.985, 7.058, 14.218], [9.006, 9.718, 14.583], [1.027, 1.058, 5.827], [6.33, 2.087, 9.229], [3.034, 5.487, 8.013], [4.989, 1.832, 10.136], [7.544, 6.204, 6.735], [10.464, 7.96, 10.754], [8.376, 9.32, 7.976], [4.95, 1.084, 11.625], [7.936, 4.355, 10.807], [3.107, 3.1, 7.122], [0.102, 6.146, 6.957], [7.594, 2.522, 5.563], [7.888, 10.376, 5.696], [0.21, 2.629, 11.034], [9.104, 5.886, 6.428], [1.35, 9.315, 8.158], [2.216, 9.849, 15.508], [9.686, 0.324, 9.95], [9.264, 4.491, 9.792], [2.081, 4.222, 7.657], [1.308, 1.248, 7.432], [0.946, 4.78, 6.65], [2.177, 1.953, 5.049], [2.48, 4.259, 12.918], [8.712, 1.345, 7.756], [6.056, 8.787, 11.918], [7.343, 9.203, 6.696], [6.665, 4.953, 6.155], [6.165, 1.56, 12.605], [1.139, 9.95, 5.569], [4.947, 9.94, 11.47], [3.488, 6.209, 9.381], [8.544, 0.18, 8.88], [5.803, 9.532, 7.088], [6.145, 2.661, 7.626], [0.892, 7.412, 6.307], [7.179, 6.339, 8.314], [3.51, 5.205, 10.666], [1.269, 3.694, 8.958], [0.34, 1.034, 10.81], [2.012, 0.276, 8.544], [4.918, 3.121, 5.311], [0.924, 5.363, 10.887], [10.025, 1.533, 5.467], [1.738, 0.711, 10.051], [9.216, 8.066, 14.668], [4.899, 6.891, 9.241], [3.613, 2.255, 5.822], [2.281, 7.265, 9.724], [5.398, 7.63, 12.867], [1.983, 9.82, 20.91], [8.989, 8.149, 22.04], [0.25, 5.712, 20.432], [0.13, 6.251, 18.439], [8.973, 2.806, 19.855], [7.429, 0.692, 13.86], [8.998, 4.723, 20.937], [3.605, 4.7, 16.89], [5.456, 7.776, 18.123], [7.24, 6.904, 22.168], [7.191, 6.775, 18.526], [7.262, 1.304, 19.64], [5.487, 1.757, 21.614], [8.65, 4.283, 16.446], [2.198, 8.344, 16.073], [2.345, 6.831, 12.562], [0.315, 4.991, 15.039], [1.308, 2.183, 14.423], [3.73, 0.421, 21.447], [7.231, 0.421, 21.459], [5.486, 8.157, 22.034], [3.795, 6.416, 18.415], [3.921, 1.36, 19.654], [9.061, 1.907, 17.83], [7.194, 9.553, 12.737], [3.741, 9.343, 22.75], [4.083, 3.233, 15.538], [8.99, 1.753, 21.63], [0.07, 0.348, 17.902], [0.088, 0.704, 14.139], [4.041, 0.408, 17.825], [3.75, 5.716, 20.43], [3.758, 3.842, 19.207], [1.988, 1.757, 21.612], [3.559, 9.005, 18.32], [1.978, 7.25, 20.233], [3.083, 2.665, 13.951], [9.676, 7.498, 16.108], [8.731, 9.844, 17.616], [5.901, 9.809, 17.946], [1.999, 2.69, 19.48], [5.5, 4.729, 20.927], [5.56, 4.827, 17.269], [0.228, 0.419, 21.457], [5.48, 7.249, 20.228], [3.739, 6.902, 22.171], [8.516, 4.319, 12.277], [0.235, 9.339, 22.759], [5.771, 7.662, 16.166], [7.328, 0.736, 17.637], [7.229, 9.342, 22.759], [3.511, 0.22, 15.875], [1.999, 4.727, 20.929], [0.24, 6.898, 22.177], [7.272, 3.834, 19.309], [7.254, 5.713, 20.43], [0.16, 3.818, 19.233], [0.04, 7.747, 13.712], [0.539, 8.988, 18.451], [5.488, 9.822, 20.898], [6.73, 3.609, 16.377], [1.897, 5.976, 16.825], [0.236, 4.677, 17.066], [5.723, 6.584, 14.574], [5.509, 2.854, 19.832], [1.985, 8.152, 22.039], [5.6, 2.064, 17.792], [3.87, 5.906, 15.086], [0.155, 1.344, 19.684], [8.992, 7.246, 20.232], [8.983, 9.816, 20.913], [2.019, 7.66, 18.117], [6.622, 4.702, 14.69], [1.735, 6.572, 14.782], [0.788, 10.566, 16.005], [2.06, 1.074, 18.125], [8.78, 4.994, 14.258], [7.007, 1.467, 15.71], [1.924, 9.848, 13.924], [1.874, 3.567, 17.424], [1.248, 8.667, 12.266], [9.065, 7.814, 18.118]]}, "run_times": ["melt and quench of 2 cells with the learned potential PET-MAD, 64 runs (154 atoms): 1,735 to 4,875 s each on 4 vCPUs (AMD EPYC, Intel Xeon).", "r²SCAN relaxation, 128 runs (154 atoms): 93 to 988 s each on 16 vCPUs (AMD EPYC, Intel Xeon).", "HSE06 single point, 4 runs (154 atoms): 385 to 633 s each on 16 vCPUs (AMD EPYC, Intel Xeon)."]}